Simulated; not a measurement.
{"formula": "Cs2AgCrI6", "space_group": "Fm-3m", "property": "effective masses", "method": {"name": "r²SCAN+U+rVV10 without spin–orbit coupling or phonons, as the bare bands' conductivity masses, averaged over each edge's carriers at 300 K", "program": "The DFT code and BoltzTraP2 26.3.1", "known_error": "We have no test on magnets, whose masses depend strongly on the functional and the U."}, "notes": ["The distance to the next band is the least at one k-point, among the states within 0.1 eV of the edge.", "The masses are averaged over magnetic domains.", "Spin–orbit coupling on its heavy atoms can change the masses markedly.", "Spin–orbit coupling splits a degenerate valence top, and in our tests on nine cubic crystals made the holes' density-of-states mass 1.8 times lighter.", "The moments are held in their order, which a real crystal may have lost at 300 K. Another order, even of nearly the same energy, can halve or double a heavy mass.", "These masses can depend strongly on the U, and with the same U two codes differed by a quarter in one of our tests. Real carriers in such a crystal may hop as small polarons, which are left out.", "The remaining notes are on the crystal's structure and ground state.", "In our tests on five chlorides and bromides, the gap in r²SCAN with a U was up to 1.5 eV too narrow.", "With spin–orbit coupling a gap in r²SCAN+U+rVV10 is usually too narrow, so it needn't be nearer the real one than the gap without.", "r²SCAN+U+rVV10 can choose the wrong magnetic order, or give one to a crystal that really has none."], "caution": "Some of these results are doubtful; see the notes after them.", "values": {"electron_mass_mₑ": 0.71, "electron_density_of_states_mass_mₑ": 0.69, "effective_density_of_conduction_states_at_300_K_per_cm3": 1.4e+19, "distance_to_the_next_conduction_band_of_its_spin_eV": 0.52, "hole_mass_mₑ": 1.1, "hole_density_of_states_mass_mₑ": 4.1, "effective_density_of_valence_states_at_300_K_per_cm3": 2e+20, "distance_to_the_next_valence_band_of_its_spin_eV": 0.0}, "structure": {"cell": {"a": 11.494}, "sites": [["Cs", "8c", 0.25, 0.25, 0.25], ["Ag", "4a", 0, 0, 0], ["Cr", "4b", 0.5, 0.5, 0.5], ["I", "24e", 0.2585, 0, 0]], "relaxed_in": "r²SCAN+U+rVV10 (U = 1 eV on Cr)", "starting_structure": "a calculated one from the Alexandria database"}, "ground_state": {"method": "r²SCAN+U+rVV10", "program": "dft", "energy_above_hull_meV_per_atom": 25, "magnetic_order": "antiferromagnetic"}, "notes_on_the_results": {"notes": ["Two bands of one spin meet at the valence top, to within 5 meV.", "The gap of these bands, 0.65 eV, is well under HSE06's, 1.16, but HSE06 can overstate the gaps of such compounds, so either may be the nearer.", "The magnetic cell is twice as large as the crystal's primitive cell. That folds the bands, so the next band can be the same one, brought from another wavevector.", "The remaining notes are on the crystal's structure and ground state.", "In its magnetic order, a distortion strains the crystal by up to 0.4% and shifts atoms by up to 0.02 Å, which is averaged out in the structure that is given.", "The ground state's band edges weren't searched for again with spin–orbit coupling, so its gap with that may be too wide."]}, "run_times": {"this_property": ["r²SCAN+U+rVV10 single point with band energies, 7 runs (20 atoms, 64 k-points, spin-polarised): from 9 s (bands at 1 k-point) to 7.2 min (bands at 320 k-points) on 16 vCPUs, summing to 17 min.", "BoltzTraP2, band interpolation and Boltzmann transport (20 atoms, 22 bands, 579 irreducible k-points): 10 s on 4 vCPUs (AMD EPYC).", "Together these used 4.5 vCPU-hours."]}}